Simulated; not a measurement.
{"reaction": "[Fe(H₂O)₆]³⁺ + C₃H₅NO₂S²⁻ ⇌ [Fe(C₃H₅NO₂S)(H₂O)₃]⁺ + 3 H₂O", "what": "Binding of C₃H₅NO₂S²⁻, to give Fe(III) with 1 × L-cysteinate, at a net charge of +1", "ligand": {"name": "L-cysteinate", "as_a_neutral_molecule": "C₃H₇NO₂S", "SMILES_without_its_movable_protons,_and_with_its_donors_numbered": "[NH2:1][C@@H](C[S-:4])C([O-:2])=[O:3]"}, "about": "An equilibrium in water at 25 °C and infinite dilution, of the sort that decides what wet etches, cleans and polishes dissolve and keep in solution. A complex here has one central atom, and is given in its lowest form found, with whatever number of bound waters that has. Ions and ligands are crossed to fill series, so many of these species would really precipitate, polymerise or react further, or form too slowly to be seen, and none of that is considered.", "series": ["Binding of C₃H₅NO₂S²⁻, to give M(III) with 1 × L-cysteinate, at a net charge of +1", "Binding of L, with a charge of −2, to give Fe(III) with 1 × L, at a net charge of +1", "Binding of C₃H₅NO₂S²⁻, to give Fe(III) with n × L-cysteinate, at a net charge of +3 − 2n"], "method": {"solvent": "There are two models of the water, both inside a continuum. The fuller one gives each solute 12 explicit outer waters, beyond any that are bound to its centre. The other has no outer waters. The continuum has no hydrogen bonds, and hydrates small or highly charged ions too weakly, so without outer waters a reaction that neutralises charge is often too favourable by many powers of ten.", "structures": "The learned potential OrbMol-v2, with a cheap continuum and corrections from DFT, searched the number of bound waters, the donors, the protons' places, the shape and the conformation. The lowest forms were then relaxed in B3LYP-D4 by PySCF, in C-PCM water with SMD's radii, with def2-SVP on H to F, def2-TZVP on heavier atoms (less the main groups' f functions), and diffuse functions on N, chalcogens and halogens. They were ranked by their free energy in ωB97M-V, the main method, less 8 kJ/mol for each bound water, which is our estimate of its gain from outer waters. The lowest was given outer waters, as were any close second and any likely form with one or two more bound waters, which may last only among outer ones. The lowest of those was then taken, by that method and the potential's vibrations, or by DFT's own where those were in doubt. It's used in every method. The model with no outer waters uses the form from which that cluster was begun, which needn't be its own lowest. Except under its clusters, a species is described below as it is with no outer waters.", "outer_waters": "The learned potential searched about 250 arrangements of the outer waters on that form, and B3LYP-D4 relaxed the whole of the likeliest cluster in which the solute keeps its protons and ligands. Its vibrations are from one-sided differences of DFT's forces, less the potential's estimate of their anharmonic error. A solute X has the chemical potential of X(H₂O)₁₂, less that of (H₂O)₁₂ at a twelfth of the liquid's concentration. One minimum so stands for the liquid's many arrangements. Bound waters may come off as it relaxes, which leaves more than 12 outer ones, and those further ones are subtracted at water's own chemical potential. The solute's conformation isn't searched again among the waters, so it may keep an inner hydrogen bond that they would really open. A free ligand, or an ion with only water's ligands, usually has the mean of two or three independent searches. Any CCSD(T) value with outer waters is ωB97M-V's, plus what CCSD(T) changes in the reaction without them, in which each proton is for this counted as H₃O⁺ less H₂O. There is none if a species has another form among the waters.", "free_energies": "All methods share the terms for nuclear motion: a rigid rotor with B3LYP-D4's unscaled harmonic vibrations, from differences of its forces, with Grimme's free-rotor entropy for modes under about 100 cm⁻¹. Small imaginary wavenumbers, which waters' nearly free turns often give, count as real. The terms include the spin's multiplicity and the symmetry number, which for a complex and its clusters is that of its donors on the nearest ideal polyhedron, halved if it's chiral and its ligand isn't. A linear complex has the whole molecule's, if that is larger. Other forms, conformers and orbital degeneracy aren't counted. Solutes are at 1 mol/L, and water is the pure liquid.", "stand_ins": "So it searched again, with a closed-shell element standing in for the centre, for the forms of [Fe(C₃H₅NO₂S)(H₂O)₃]⁺. DFT relaxed both results with the real element, and the second was taken if it was clearly lower or a new form.", "energies": "Final energies are single points by PySCF, in the def2-TZVPD basis with density fitting, in SMD's continuum of water at 25 °C, with SMD18's radii for Br and I and at least 2 Å for each metal. Elements past Kr have def2's scalar-relativistic core potentials, and there is no other relativity, no spin–orbit coupling and no counterpoise correction. The second continuum is C-PCM, with 1.2 times the van der Waals radii (1.32 Å for H, and at least 2.4 Å for metals) and no surface tensions. The values in a vacuum are on the same structures. There most ions with two or more negative charges don't bind their last electrons, which only the basis holds in. Open shells are unrestricted. Several fillings of the centre's open shell were tried where its levels lie close.", "water": "With outer waters, a water molecule's chemical potential is the step from (H₂O)₁₂ to (H₂O)₁₃, by the means of about 16 searches of each. Without them, it's that of one molecule in the continuum, at 55.34 mol/L.", "properties": "Charges, spins and Wiberg's bond orders are of ωB97M-V's orbitals in SMD, in intrinsic atomic orbitals that are built on the free atoms' Hartree–Fock orbitals. The frontier levels are that calculation's too, where the lowest empty one is often a diffuse state, and the dipole is about the centre of mass.", "tests": "Of 464 species that were searched again with twice the starts, 13 came out over 14 kJ/mol lower with outer waters, which is 2.5 powers of ten in a constant, and 13 as much higher. The largest fall was 25 kJ/mol. Of 925 searches of outer waters on ions that had several, 1 ended over 25 kJ/mol above their middle one, or the lower of two. Such a stray is left out, but wouldn't be noticed in a complex with a ligand, which nearly always has only one. In 189 reactions with no outer waters, ωB97M-V/def2-QZVPPD was 2.9 kJ/mol from the main method on average (4.2% of their free energies' mean size). In 189 reactions with no outer waters, ωB97M-V by Psi4 was 0.9 kJ/mol from the main method on average (1.3% of their free energies' mean size).", "runs": "The runs below include those on rival forms, whose warnings needn't apply to the forms that are used."}, "results": [{"model": "with 12 outer waters", "equation": "[Fe(H₂O)₆]³⁺ + C₃H₅NO₂S²⁻ ⇌ [Fe(C₃H₅NO₂S)(H₂O)₃]⁺ + 3 H₂O", "known_error": "Against 553 binding constants that were measured, or follow from measured constants, ωB97M-V's values with 12 outer waters were 2.5 powers of ten off on average (50% of their mean size), with a mean error of +1.8. The other methods' average misses were: PBE0-D3(BJ) 3.3, r²SCAN-D4 2.9, CCSD(T) 2.5 (on 131). Between like-charged cases that differ only in the ion or the ligand, the 2741 changes were off by 67% of their measured mean size, and 92% of the 1754 of a power of ten or more had the right sign. Within one oxidation state, the 2708 changes were off by 67% of their measured mean size, and 92% of the 1736 of a power of ten or more had the right sign. The check of ωB97M-V, whose marks were 2 powers of ten, 50% and 85%, was missed. For the 172 with a ligand that we class, like this one, as binding by two donors, the mean error was +2.3, with a standard deviation of 1.8. For the 22 with this case's charges, the mean error was +1.6, with a standard deviation of 1.7. For the 19 with this ion, the mean error was +2.4, with a standard deviation of 4.2. For the 2 with this ligand, the mean error was +4.0.", "scatter": "Independent searches of one solute's outer waters scatter by about 6 kJ/mol, which here is a standard deviation of about 1.3 in the value.", "log₁₀ K of binding": {"ωB97M-V": 16.4, "PBE0-D3(BJ)": 19.7, "r²SCAN-D4": 18.8}, "agreement": "The 3 methods agree in sign, and span 3.3, or 20% of ωB97M-V's value. They share the structures and the model of the water, whose errors aren't in that spread."}, {"model": "with no outer waters", "equation": "[Fe(H₂O)₆]³⁺ + C₃H₅NO₂S²⁻ ⇌ [Fe(C₃H₅NO₂S)(H₂O)₃]⁺ + 3 H₂O", "known_error": "Against 553 binding constants that were measured, or follow from measured constants, ωB97M-V's values with no outer waters were 9.3 powers of ten off on average (185% of their mean size), with a mean error of +9.3. The other methods' average misses were: PBE0-D3(BJ) 10.0, r²SCAN-D4 10.1, LC-ωPBE-D3(BJ) 10.4, CCSD(T) 9.1 (on 188). Between like-charged cases that differ only in the ion or the ligand, the 2741 changes were off by 121% of their measured mean size, and 93% of the 1754 of a power of ten or more had the right sign. Within one oxidation state, the 2708 changes were off by 120% of their measured mean size, and 93% of the 1736 of a power of ten or more had the right sign. The check of ωB97M-V, whose marks were 2 powers of ten, 50% and 85%, was missed. For the 172 with a ligand that we class, like this one, as binding by two donors, the mean error was +9.8, with a standard deviation of 4.6. For the 22 with this case's charges, the mean error was +14.4, with a standard deviation of 6.3. For the 19 with this ion, the mean error was +18.2, with a standard deviation of 9.7. For the 2 with this ligand, the mean error was +17.9.", "log₁₀ K of binding": {"ωB97M-V": 44.6, "PBE0-D3(BJ)": 48.4, "r²SCAN-D4": 48.7, "LC-ωPBE-D3(BJ)": 49.6}, "agreement": "The 4 methods agree in sign, and span 5.0, or 11% of ωB97M-V's value. They share the structures and the model of the water, whose errors aren't in that spread.", "in_another_continuum": {"ωB97M-V in C-PCM": 54.5}}], "free_energy's_parts_kJ_per_mol": {"ωB97M-V energy in a vacuum": -2482.6, "ωB97M-V SMD solvation": 2266.1, "B3LYP-D4 nuclear motion, with spin and symmetry": -37.9, "total with no outer waters": -254.4, "ωB97M-V change to the model with outer waters": 161.0, "total with 12 outer waters": -93.4}, "species": [{"species": "[Fe(H₂O)₆]³⁺", "spin": "sextet", "spins_tried": ["sextet"], "ωB97M-V_⟨S²⟩": 8.754, "coordination_number": 6, "shape": "octahedral", "bonds_to_the_centre": [{"donor": "H₂O", "B3LYP-D4_lengths_Å": [2.031, 2.032, 2.033, 2.034, 2.035, 2.036], "ωB97M-V_bond_orders": [0.27, 0.26, 0.27, 0.27, 0.27, 0.27]}], "ωB97M-V_charges_e": {"Fe": 2.03, "H₂O, on average": 0.16}, "ωB97M-V_spin_on_the_centre": 4.42, "most_positive_proton": {"on": "O", "ωB97M-V_charge_e": 0.46, "B3LYP-D4_bond_length_Å": 0.974}, "ωB97M-V_levels_eV": {"highest filled": -12.939, "lowest empty": -2.692}, "ωB97M-V_dipole_D": 3.85, "ωB97M-V_SMD_solvation_energy_kJ_per_mol": -1959.8, "B3LYP-D4_zero_point_energy_kJ_per_mol": 389.2, "symmetry_number": 24, "searched": {"relaxations by the learned potential": 264, "constitutions ranked by DFT": 7, "forms that DFT began to relax": 4}, "its_clusters_with_outer_waters": [{"hydrogen_bonds_given_to_the_outer_waters": 12, "hydrogen_bonds_taken_from_them": 2, "ωB97M-V_charge_on_them_e": 1.03, "B3LYP-D4_bonds_to_the_centre_Å": {"H₂O": [2.023, 2.024, 2.038, 2.044, 2.055, 2.057]}, "ωB97M-V_chemical_potential_less_that_with_no_outer_waters_kJ_per_mol": -102.1}, {"hydrogen_bonds_given_to_the_outer_waters": 12, "hydrogen_bonds_taken_from_them": 1, "ωB97M-V_charge_on_them_e": 1.04, "B3LYP-D4_bonds_to_the_centre_Å": {"H₂O": [2.01, 2.022, 2.025, 2.03, 2.066, 2.083]}, "ωB97M-V_chemical_potential_less_that_with_no_outer_waters_kJ_per_mol": -101.3}, {"hydrogen_bonds_given_to_the_outer_waters": 12, "hydrogen_bonds_taken_from_them": 1, "ωB97M-V_charge_on_them_e": 1.06, "B3LYP-D4_bonds_to_the_centre_Å": {"H₂O": [2.021, 2.022, 2.025, 2.046, 2.066, 2.074]}, "ωB97M-V_chemical_potential_less_that_with_no_outer_waters_kJ_per_mol": -102.6}]}, {"species": "C₃H₅NO₂S²⁻", "spin": "singlet", "most_positive_proton": {"on": "N", "ωB97M-V_charge_e": 0.281, "B3LYP-D4_bond_length_Å": 1.023}, "ωB97M-V_most_negative_donor's_charge_e": -0.82, "ωB97M-V_levels_eV": {"highest filled": -6.963, "lowest empty": 1.142}, "ωB97M-V_dipole_D": 2.19, "ωB97M-V_SMD_solvation_energy_kJ_per_mol": -797.3, "B3LYP-D4_zero_point_energy_kJ_per_mol": 223.6, "symmetry_number": 1, "searched": {"relaxations by the learned potential": 176, "constitutions ranked by DFT": 1, "forms that DFT began to relax": 3}, "its_clusters_with_outer_waters": [{"hydrogen_bonds_given_to_the_outer_waters": 0, "hydrogen_bonds_taken_from_them": 9, "ωB97M-V_charge_on_them_e": -0.79, "ωB97M-V_chemical_potential_less_that_with_no_outer_waters_kJ_per_mol": -64.3}, {"hydrogen_bonds_given_to_the_outer_waters": 0, "hydrogen_bonds_taken_from_them": 9, "ωB97M-V_charge_on_them_e": -0.76, "ωB97M-V_chemical_potential_less_that_with_no_outer_waters_kJ_per_mol": -60.7}, {"hydrogen_bonds_given_to_the_outer_waters": 0, "hydrogen_bonds_taken_from_them": 8, "ωB97M-V_charge_on_them_e": -0.76, "ωB97M-V_chemical_potential_less_that_with_no_outer_waters_kJ_per_mol": -59.5}]}, {"species": "[Fe(C₃H₅NO₂S)(H₂O)₃]⁺", "spin": "sextet", "spins_tried": ["sextet"], "ωB97M-V_⟨S²⟩": 8.762, "coordination_number": 6, "shape": "octahedral", "opposite_each_other": ["H₂O and amine N of C₃H₅NO₂S", "H₂O and carboxyl O of C₃H₅NO₂S", "H₂O and thiol S of C₃H₅NO₂S"], "bonds_to_the_centre": [{"donor": "carboxyl O of C₃H₅NO₂S", "B3LYP-D4_lengths_Å": [2.053], "ωB97M-V_bond_orders": [0.28]}, {"donor": "amine N of C₃H₅NO₂S", "B3LYP-D4_lengths_Å": [2.161], "ωB97M-V_bond_orders": [0.26]}, {"donor": "thiol S of C₃H₅NO₂S", "B3LYP-D4_lengths_Å": [2.312], "ωB97M-V_bond_orders": [0.81]}, {"donor": "H₂O", "B3LYP-D4_lengths_Å": [2.113, 2.126, 2.175], "ωB97M-V_bond_orders": [0.19, 0.19, 0.15]}], "ωB97M-V_charges_e": {"Fe": 1.73, "C₃H₅NO₂S": -1.05, "H₂O, on average": 0.11}, "ωB97M-V_spin_on_the_centre": 4.18, "most_positive_proton": {"on": "O", "ωB97M-V_charge_e": 0.446, "B3LYP-D4_bond_length_Å": 0.972}, "ωB97M-V_levels_eV": {"highest filled": -8.915, "lowest empty": -1.688}, "ωB97M-V_dipole_D": 19.34, "ωB97M-V_SMD_solvation_energy_kJ_per_mol": -398.6, "B3LYP-D4_zero_point_energy_kJ_per_mol": 429.0, "symmetry_number": 1, "searched": {"relaxations by the learned potential": 660, "constitutions ranked by DFT": 96, "forms that DFT began to relax": 22}, "other_forms": [{"form": "[Fe(C₃H₅NO₂S)(H₂O)₄]⁺", "spin": "sextet", "shape": "octahedral", "donors": {"thiol S of C₃H₅NO₂S": 1, "carboxyl O of C₃H₅NO₂S": 1, "H₂O": 4}, "free_energy_above_it_with_no_outer_waters_kJ_per_mol": {"ωB97M-V": 25.8, "PBE0-D3(BJ)": 23.5, "r²SCAN-D4": 17.5, "LC-ωPBE-D3(BJ)": 30.2}}, {"form": "[Fe(C₃H₅NO₂S)(H₂O)₄]⁺", "spin": "sextet", "shape": "octahedral", "donors": {"amine N of C₃H₅NO₂S": 1, "thiol S of C₃H₅NO₂S": 1, "H₂O": 4}, "free_energy_above_it_with_no_outer_waters_kJ_per_mol": {"ωB97M-V": 26.3, "PBE0-D3(BJ)": 24.1, "r²SCAN-D4": 24.1, "LC-ωPBE-D3(BJ)": 26.3}}, {"form": "[Fe(C₃H₆NO₂S)(OH)(H₂O)₂]⁺", "spin": "sextet", "shape": "trigonal bipyramidal", "donors": {"thiol S of C₃H₆NO₂S": 1, "carboxyl O of C₃H₆NO₂S": 1, "H₂O": 2, "OH": 1}, "the_ligands'_movable_protons_are_on": {"amine N": 1}, "free_energy_above_it_with_no_outer_waters_kJ_per_mol": {"ωB97M-V": 21.8, "PBE0-D3(BJ)": 22.3, "r²SCAN-D4": 18.7, "LC-ωPBE-D3(BJ)": 20.9}}], "B3LYP-D4_harmonic_wavenumbers_cm⁻¹": "65 74 95 103 115 129 142 151 161 174 197 224 235 260 276 299 320 337 361 379 394 400 414 424 563 584 607 616 638 654 737 801 853 912 955 1024 1070 1140 1166 1258 1318 1326 1382 1415 1579 1584 1588 1588 1664 3064 3098 3132 3472 3546 3736 3738 3742 3815 3816 3818", "B3LYP-D4_atoms_Å": "Fe 0.000 0.000 0.000; N -1.412 0.064 -1.635; C -1.683 1.515 -1.661; C -2.425 1.887 -0.369; S -1.612 1.209 1.134; C -0.323 2.234 -1.715; O -0.206 3.328 -2.275; O 0.629 1.615 -1.101; H -1.006 -0.254 -2.519; H -2.272 -0.471 -1.484; H -2.292 1.815 -2.527; H -2.505 2.979 -0.267; H -3.443 1.472 -0.400; O -0.563 -1.947 0.642; O 1.454 -1.159 -1.128; O 1.567 0.174 1.408; H -1.114 -2.039 1.437; H 1.944 -0.632 -1.781; H 2.153 -0.596 1.503; H 0.140 -2.614 0.724; H 1.119 -1.931 -1.614; H 1.403 0.504 2.307", "its_clusters_with_outer_waters": [{"hydrogen_bonds_given_to_the_outer_waters": 8, "hydrogen_bonds_taken_from_them": 5, "ωB97M-V_charge_on_them_e": 0.28, "B3LYP-D4_bonds_to_the_centre_Å": {"carboxyl O of C₃H₅NO₂S": [2.067], "amine N of C₃H₅NO₂S": [2.164], "thiol S of C₃H₅NO₂S": [2.367], "H₂O": [2.037, 2.099, 2.164]}, "ωB97M-V_chemical_potential_less_that_with_no_outer_waters_kJ_per_mol": -29.6}], "the_first_cluster's_B3LYP-D4_atoms_Å": "Fe 0.000 0.000 0.000; N -1.783 0.007 -1.227; C -2.177 1.423 -1.149; C -2.622 1.726 0.290; S -1.398 1.139 1.533; C -0.938 2.261 -1.493; O -1.041 3.353 -2.067; O 0.173 1.744 -1.095; H -1.566 -0.264 -2.196; H -2.523 -0.613 -0.885; H -2.992 1.674 -1.843; H -2.785 2.804 0.422; H -3.574 1.209 0.482; O -0.342 -1.984 0.594; O 1.214 -0.790 -1.608; O 1.678 0.156 1.144; H -1.288 -2.280 0.447; H 2.046 -0.280 -1.816; H 2.336 -0.598 1.043; H -0.147 -2.136 1.564; H 1.484 -1.728 -1.458; H 1.521 0.265 2.125; O -3.386 -1.229 2.603; H -3.027 -1.693 3.376; H -2.728 -0.524 2.412; O 2.845 -3.090 3.267; H 3.171 -2.676 2.432; H 3.049 -4.034 3.179; O 3.457 0.588 -2.162; H 3.664 0.598 -3.108; H 3.231 1.530 -1.920; O -2.906 -2.554 0.266; H -3.178 -3.484 0.274; H -3.202 -2.177 1.133; O 2.604 2.981 -1.305; H 1.729 2.571 -1.109; H 2.361 3.642 -1.990; O 5.321 -0.565 -0.499; H 5.938 -1.096 -1.026; H 4.726 -0.128 -1.156; O -0.418 -0.571 -3.868; H 0.244 -0.724 -3.158; H -0.542 -1.437 -4.284; O 1.672 -3.310 -0.721; H 0.839 -3.138 -0.228; H 1.578 -4.170 -1.157; O 1.203 4.666 -3.055; H 0.398 4.199 -2.725; H 1.247 4.451 -3.998; O 0.263 -2.335 3.168; H -0.314 -2.916 3.685; H 1.179 -2.722 3.231; O 3.382 -1.852 0.888; H 2.934 -2.460 0.260; H 4.161 -1.473 0.405; O 1.166 0.193 3.758; H 0.519 0.832 4.092; H 0.701 -0.675 3.736"}], "run_times": ["a search by a learned potential (OrbMol-v2, with a cheap continuum), with single points by B3LYP-D4 in C-PCM water in PySCF, 3 runs (3 to 22 atoms): 18 to 140 s each on 8 vCPUs (AMD EPYC, Intel Xeon).", "relaxation of the likeliest forms by B3LYP-D4 in C-PCM water, in PySCF (22 atoms): 554 s on 8 vCPUs (AMD EPYC).", "a search by a learned potential (OrbMol-v2, with a cheap continuum), with single points and forces by B3LYP-D4 in C-PCM water in PySCF (22 atoms): 166 s on 8 vCPUs (AMD EPYC).", "relaxation of the likeliest forms by B3LYP-D4 in C-PCM water, in PySCF, 2 runs (3 to 12 atoms): 17 to 142 s each on 4 vCPUs (AMD EPYC).", "vibrations by B3LYP-D4 in C-PCM water, in PySCF, 2 runs (3 to 12 atoms): 5 to 234 s each on 4 vCPUs (AMD EPYC).", "def2-TZVPD single points in PySCF, in four functionals in SMD water, and in ωB97M-V also in C-PCM and a vacuum, 16 runs (3 to 25 atoms): 11 to 2,376 s each on 4 vCPUs (AMD EPYC, Intel Xeon).", "vibrations by B3LYP-D4 in C-PCM water, in PySCF, 6 runs (19 to 25 atoms): 302 to 1,865 s each on 16 vCPUs (AMD EPYC).", "a search of outer waters by a learned potential (OrbMol-v2, with a cheap continuum), 7 runs (48 to 58 atoms): 552 to 1,288 s each on 32 vCPUs (AMD EPYC, Intel Xeon).", "relaxation with outer waters by B3LYP-D4 in C-PCM water, in PySCF, 6 runs (48 to 55 atoms): 673 to 1,444 s each on 16 vCPUs (AMD EPYC, Intel Xeon).", "vibrations with outer waters by B3LYP-D4 in C-PCM water, in PySCF, 19 runs (48 to 58 atoms): 1,053 to 3,120 s each on 32 vCPUs (AMD EPYC, Intel Xeon).", "def2-TZVPD single points in PySCF, in three functionals in SMD water, 6 runs (48 to 55 atoms): 731 to 1,897 s each on 16 vCPUs (AMD EPYC, Intel Xeon).", "a search by a learned potential (OrbMol-v2, with a cheap continuum), with single points and forces by B3LYP-D4 in C-PCM water in PySCF, 2 runs (28 atoms): 1,022 to 1,632 s each on 16 vCPUs (AMD EPYC).", "relaxation of the likeliest forms by B3LYP-D4 in C-PCM water, in PySCF, 4 runs (25 to 28 atoms): 451 to 1,115 s each on 16 vCPUs (AMD EPYC).", "a search by a learned potential (OrbMol-v2, with a cheap continuum and a closed-shell stand-in for the centre), with single points and forces by B3LYP-D4 in C-PCM water in PySCF (28 atoms): 920 s on 16 vCPUs (AMD EPYC).", "relaxation with outer waters by B3LYP-D4 in C-PCM water, in PySCF (58 atoms): 1,383 s on 32 vCPUs (Intel Xeon).", "def2-TZVPD single points in PySCF, in three functionals in SMD water (58 atoms): 2,264 s on 32 vCPUs (Intel Xeon)."]}